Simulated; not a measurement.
{"formula": "Ba2Zn7Al", "space_group": "P-4m2", "property": "relaxed structure and formation energy", "method": {"name": "r²SCAN", "program": "dft", "known_error": "On alloys and other crystals with few anions or none in our tests, it missed measured formation enthalpies by 0.05 eV per atom and volumes by 1.5% on average. Its competing phases and elements may have used any of our builds. Put on one zero, their energies agreed within 0.13 meV per atom in nine of ten, but about one magnetic run in fifty ended in another state."}, "notes": ["A learned potential took the relaxation's first steps, and DFT finished it. No distortion of lower symmetry was looked for, except any that an order of spins or orbitals brings, so the crystal may be unstable against one.", "The hull is built from a list of measured and predicted phases of these elements, in the same method. Most of those were relaxed by a learned potential and then loosely by DFT, which in a few left the potential's cell as it was.", "The states at the Fermi level are averaged over about 0.1 eV.", "A label such as Zn1 counts that element's sites, in the structure's order.", "The formation energy is relative to bcc Ba, hcp Zn and fcc Al.", "Our list of phases has no other structure of this formula, so none was compared."], "values": {"formation_energy_eV_per_atom": -0.209, "energy_above_hull_meV_per_atom": 60, "cohesive_energy_eV_per_atom": 2.01, "band_gap_eV": 0.0, "states_at_fermi_level_per_eV_per_atom": 0.64, "unenhanced_sommerfeld_coefficient_mJ_per_K2_per_mol_of_atoms": 1.51, "density_g_per_cm3": 5.7, "volume_Å3_per_atom": 22.1, "magnetic_order": "none", "dimensions_of_bonding": 3, "is_polar": false, "nearest_neighbours_Å": {"Zn–Zn": 2.58, "Zn–Al": 2.62, "Ba–Zn": 3.46}, "neighbours": {"Ba": "14 Zn (8 at 3.46, 4 at 3.54 and 2 at 3.60 Å) and 2 Al at 3.60 Å", "Zn1 and Zn2": "8 Zn (4 at 2.58 and 4 at 3.14 Å) and 4 Ba at 3.54 Å", "Zn3": "4 Zn at 2.62 Å, 4 Al at 3.14 Å and 4 Ba at 3.60 Å [distorted cuboctahedron]", "Zn4": "3 Zn (2 at 2.62 and 1 at 2.89 Å), 2 Al at 2.62 Å and 4 Ba at 3.46 Å", "Zn5": "5 Zn (4 at 2.58 and 1 at 2.89 Å) and 4 Ba at 3.46 Å", "Al": "8 Zn (4 at 2.62 and 4 at 3.14 Å) and 4 Ba at 3.60 Å [distorted cuboctahedron]"}, "lowest_mixture_of_other_formulas": [{"formula": "BaZn5", "space_group": "Cmcm", "share_of_atoms": 0.48, "formation_energy_eV_per_atom": -0.26, "structure_is_from": "the Materials Project"}, {"formula": "Ba2Zn9Al", "space_group": "C2", "share_of_atoms": 0.4, "formation_energy_eV_per_atom": -0.272, "structure_is_from": "our own calculations"}, {"formula": "Ba4Al5", "space_group": "P6_3/mmc", "share_of_atoms": 0.12, "formation_energy_eV_per_atom": -0.292, "structure_is_from": "the Materials Project"}], "energy_above_that_mixture_meV_per_atom": 60}, "structure": {"cell": {"a": 4.445, "c": 11.184}, "sites": [["Ba", "2g", 0, 0.5, 0.2466], ["Zn", "1a", 0, 0, 0], ["Zn", "1b", 0.5, 0.5, 0], ["Zn", "1c", 0.5, 0.5, 0.5], ["Zn", "2g", 0, 0.5, 0.624], ["Zn", "2g", 0, 0.5, 0.8823], ["Al", "1d", 0, 0, 0.5]], "relaxed_in": "r²SCAN", "before_relaxation": {"source": "a calculated one from the Alexandria database", "space_group": "P-4m2", "cell": {"a": 4.515, "c": 11.145}, "sites": [["Ba", "2g", 0, 0.5, 0.2472], ["Zn", "1a", 0, 0, 0], ["Zn", "1b", 0.5, 0.5, 0], ["Zn", "1c", 0.5, 0.5, 0.5], ["Zn", "2g", 0, 0.5, 0.6249], ["Zn", "2g", 0, 0.5, 0.877], ["Al", "1d", 0, 0, 0.5]]}}, "notes_on_the_results": {"notes": ["No lower state came from starting with parallel spins."]}, "run_times": {"relaxation_and_ground_state": ["The learned potential PET-MAD, first guess at the structure, which DFT may not use (10 atoms): 20 s on 4 vCPUs (AMD EPYC).", "r²SCAN single point, 5 runs (10 atoms): from 12 s (144 k-points, light settings) to 59 s (75 k-points, spin-polarised) on 4 vCPUs (Intel Xeon), summing to 3.1 min.", "r²SCAN relaxation (10 atoms, 192 k-points, 6 steps): 12 s on 16 vCPUs (Intel Xeon).", "r²SCAN single point with band energies (10 atoms, 196 k-points, bands at 121 k-points): 29 s on 16 vCPUs (Intel Xeon).", "Together these used 25 vCPU-minutes."]}}